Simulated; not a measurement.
{"formula": "Nb2Co21B6", "space_group": "Fm-3m", "property": "surface energy and work function", "of": {"face": "(1 0 0)", "terminations": ["4 Co, with 4 Co at 0.57 Å and B at 1.14 Å beneath it as cut", "Co5B4, with 4 Co at 1.22 Å beneath it as cut"]}, "method": {"name": "r²SCAN on a slab", "program": "dft", "known_error": "In our r²SCAN tests on four faces of Fe and Ni, work functions were 0.25 to 1.0 eV too low, and Fe's mean surface energy matched measurement; other magnets' are untested."}, "notes": ["The slab was started in the crystal's magnetic order, and no other was tried at the face.", "The surface stress is rough: in our test on one face of a metal, it went from 0.8 to 1.9 N/m with the mesh and the thickness.", "The moments are sizes, for each element's outermost atoms, however deep those lie. Each is within a sphere whose radius is about 0.4 of its atom's shortest bond, so a change in that bond at the face changes the value by that alone.", "The cut breaks 43.9 Co–Co (2.44 to 2.59 Å), 22.0 Co–B (2.07 to 2.09 Å) and 7.3 Nb–Co (2.86 Å) bonds per nm², for the two new faces together.", "The slab's two sides differ, so its energy and stress are their means, and any pair of numbers is in the order of the terminations.", "The slab is bare and stoichiometric. A learned potential (PET-OMat) chose its cut and starting positions, from which r²SCAN relaxed it, with its middle held. A reconstruction may have been missed, and no other thickness was tried.", "The remaining notes are on the crystal's structure and ground state.", "r²SCAN puts the magnetic metals Cr, Fe and Co too low in energy beside many of their compounds, so one that has been made can seem unstable, most of all where that element is among its competing phases.", "r²SCAN can give a metal moments that are too large, or that the real one lacks, and can choose the wrong order."], "structure": {"cell": {"a": 10.455}, "sites": [["Nb", "8c", 0.25, 0.25, 0.25], ["Co", "4a", 0, 0, 0], ["Co", "32f", 0.3834, 0.3834, 0.3834], ["Co", "48h", 0, 0.1713, 0.1713], ["B", "24e", 0.2743, 0, 0]], "relaxed_in": "r²SCAN", "starting_structure": "a calculated one from the Materials Project", "slab": {"atoms": 58, "thickness_A": 10.5, "surface_cell": {"a": 7.39, "b": 7.39, "gamma": 90.0}}}, "values": {"mean_surface_energy_J_per_m2": 3.0, "work_function_eV": [4.65, 5.1], "mean_tensile_surface_stress_averaged_over_directions_N_per_m": 1.6, "outer_atoms_move_out_from_slab_middle_A": [{"Co": -0.1}, {"Co": -0.11, "B": -0.12}], "moment_within_spheres_of_topmost_atoms_μB": [{"Co": 1.42}, {"Co": {"least": 1.5, "greatest": 2.04}}], "their_moment_within_spheres_in_the_crystal_μB": [{"Co": 0.76}, {"Co": {"least": 1.62, "greatest": 2.1}}]}, "ground_state": {"method": "r²SCAN", "program": "dft", "energy_above_hull_meV_per_atom": 22, "magnetic_order": "ferromagnetic"}, "notes_on_the_results": {"notes": ["Another cut of this face gives 2.93 J/m², as the mean of its two sides.", "Another cut of this face gives 3.04 J/m²."]}, "run_times": {"this_property": ["The learned potential PET-OMat, first guess at the structure, which DFT may not use (29 atoms): 8 s on 4 vCPUs (AMD EPYC).", "The learned potential PET-OMat, screening and relaxations of candidate slabs, 3 runs (at most 96 atoms): from 40 s (1 face) to 49 s (3 faces) on 16 vCPUs (Intel Xeon), summing to 2.3 min.", "r²SCAN relaxation in a fixed cell (58 atoms, 25 k-points, spin-polarised, cell with vacuum, 11 steps): 9 s on one H100 GPU.", "r²SCAN relaxation in a fixed cell, 2 runs (spin-polarised, cell with vacuum): 2.0 min (58 atoms, 25 k-points, 7 steps) and 10 min (87 atoms, 20 k-points, 11 steps) on 16 vCPUs (AMD EPYC).", "r²SCAN single point, 4 runs (spin-polarised): from 92 s (58 atoms, 64 k-points, cell with vacuum) to 13 min (87 atoms, 48 k-points, cell with vacuum) on 16 vCPUs, summing to 20 min.", "r²SCAN single point, 2 runs (29 atoms, spin-polarised): 9 s (704 k-points) and 10 s (864 k-points) on one H100 GPU.", "r²SCAN relaxation in a fixed cell, 2 runs (58 atoms, 25 k-points, spin-polarised, cell with vacuum, 6 steps): 6.0 to 7.0 min each on 16 vCPUs (Intel Xeon).", "r²SCAN single point, 2 runs (58 atoms, 64 k-points, spin-polarised, cell with vacuum): 1.7 to 2.6 min each on 16 vCPUs (AMD EPYC).", "Together these used 14 vCPU-hours and 28 s of an H100.", "These runs were for 5 cuts of its faces together."]}}